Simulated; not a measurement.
{"formula": "NaLuS2", "space_group": "R-3m", "property": "an insulator's optical gap, which is its quasiparticle gap less the exciton's binding", "method": {"name": "G₀W₀ with the Bethe–Salpeter equation, starting from the crystal as relaxed in r²SCAN", "program": "dft", "as_run": ["Optical gap by G₀W₀ and the Bethe–Salpeter equation, in the DFT code, from r²SCAN's states on its structure from r²SCAN. Spin–orbit coupling, phonons and the ions' screening are left out."], "by_quantity": ["optical gap: G₀W₀ and the Bethe–Salpeter equation, for the lowest exciton, which may be dark or indirect; estimated for the indirect exciton, with the direct one at 4.58 eV"], "in_general": "The lowest singlet exciton's binding energy is taken off G₀W₀'s gap from r²SCAN, which copper can make 1 eV too low. Spin–orbit coupling, phonons and the ions' screening are left out. The result missed 45 measured optical gaps above 3 eV by 0.4 eV on average, against HSE06's 0.8. It was 0.3 eV too high in d⁰ and f⁰ oxides under 5 eV, probably partly because our basis is incomplete, and averaged 0.3 too low above 5 eV. The DFT code calculates the quasiparticle levels and solves the equation. Our own scripts extrapolate both in k-points and basis, subtract the binding from the gap, and use the Wannier–Mott formula for an exciton that is too wide.", "caveats": ["No parameter was fitted to measurement, but r²SCAN is G₀W₀'s usual start here because it came nearest to measured gaps in tests, which may have included this crystal."]}, "notes": ["Optical gap by G₀W₀ and the Bethe–Salpeter equation, in the DFT code, from r²SCAN's states on its structure from r²SCAN. Spin–orbit coupling, phonons and the ions' screening are left out."], "values": {"optical_gap_by_G₀W₀_and_the_Bethe–Salpeter_equation_in_eV": "3.52 (estimated for the indirect exciton, with the direct one at 4.58 eV)", "energy_of_the_lowest_direct_exciton_by_G₀W₀_and_the_Bethe–Salpeter_equation_in_eV": 4.58, "excess_of_the_least_direct_gap_over_the_band_gap_by_G₀W₀_before_the_exciton_in_eV": 1.05, "binding_energy_of_the_exciton_that_the_optical_gap_counts_in_eV": 0.49, "band_gap_by_G₀W₀_before_the_exciton_in_eV": 4.01, "is_found_to_have_a_dark_or_weak_lowest_exciton_with_no_bright_line_within_0.4_eV_(counted_as_no_if_its_brightness_isn't_calculated)": false}, "structure": {"cell": {"a": 3.886, "c": 19.825}, "sites": [["Na", "3a", 0, 0, 0], ["Lu", "3b", 0, 0, 0.5], ["S", "6c", 0, 0, 0.2414]], "relaxed_in": "r²SCAN", "starting_structure": "a measured one from the Crystallography Open Database"}, "notes_on_the_results": {"notes": ["Band gap by G₀W₀: 4.01 eV, indirect, from Γ to the zone-boundary point k = (0, 0.5, 1). The least direct gap is 5.07 eV, at the zone-boundary point k = (0, 0.5, 1). Here k is in the reciprocal axes of the conventional cell.", "On r²SCAN's bands, all moved by one shift, the equation binds the lowest singlet exciton by 0.51 eV below the least direct gap, with an electronic permittivity of 4.37 in the random-phase approximation, after numerical corrections to the 0.53 and 0.50 eV that meshes of 256 and 500 k-points give. On G₀W₀'s own levels, by a run on a coarse mesh, that becomes 0.49 eV.", "The lowest singlet is dark, with an oscillator strength under 0.0001 per nm³. It sets the optical gap all the same, since it can still absorb a little, by itself or with a phonon. The first bright line lies about 18 meV above it.", "Optical gap: 3.52 eV, with a numerical error of about 0.06 eV. That is an estimate of the indirect exciton's energy. Only the direct exciton is calculated, which lies at 4.58 eV, and the indirect one is taken to be bound as strongly. A compact exciton gains less from an indirect gap, so the real edge may lie somewhat higher. Light makes an indirect exciton only with a phonon, so absorption begins weakly."], "on_the_method": {"caveats": ["Optical gap: 3.52 eV, with a numerical error of about 0.06 eV. That is an estimate of the indirect exciton's energy."], "uncertainty_of_the_calculation": {"optical gap": "0.06 eV"}}}, "run_times": {"this_calculation": ["G₀W₀@r²SCAN quasiparticle energies with their ground state, 6 runs (4 atoms): from 3 s (4 k-points, 219 bands, 100 eV screening cutoff) to 17 s (4 k-points, 1,593 bands, 400 eV screening cutoff) on 4 vCPUs (AMD EPYC), summing to 53 s.", "r²SCAN single point with band energies, 4 runs (4 atoms): from 3 s (108 k-points, bands at 16 k-points) to 4 s (500 k-points, bands at 28 k-points) on 4 vCPUs (AMD EPYC), summing to 15 s.", "r²SCAN DFPT permittivity and Born charges with their ground state (4 atoms, 196 k-points, 256-point k-mesh for the field's response in a reduced basis, 576-point k-mesh for the sum of the electric susceptibility): 65 s on 4 vCPUs (AMD EPYC).", "BSE@r²SCAN singlet and triplet excitons with their ground state and RPA screening, 5 runs (4 atoms): from 4 s (64 k-points, 4 valence and 4 conduction bands, 69 empty bands in the screening, 50 eV screening cutoff) to 2.5 min (500 k-points, 4 valence and 4 conduction bands, 69 empty bands in the screening, 50 eV screening cutoff) on 16 vCPUs (AMD EPYC), summing to 3.5 min.", "BSE@G₀W₀@r²SCAN singlet exciton with its quasiparticle energies and ground state (4 atoms, 256 k-points, 4 valence and 4 conduction bands, 196 empty bands in the screening, 100 eV screening cutoff): 5.4 min on 16 vCPUs (AMD EPYC).", "Together these used 2.5 vCPU-hours."]}}